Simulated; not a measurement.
{"formula": "AgS2O6F2", "space_group": "P-1", "property": "orbital make-up of the electronic states", "method": {"name": "r²SCAN+rVV10, with Löwdin's projections of the states", "program": "our DFT code", "known_error": "In our tests on 61 crystals, our DFT code and VASP agreed within 0.05 eV on a centre and 1 point on a share nine times in ten, but another choice of orbitals often changes a share by 10 to 60% of itself, and typically moves a centre by 0.1 eV, or by 0.3 for an early metal's d and 0.7 for a metal's p."}, "notes": ["Our DFT code projects the states on free atoms' orbitals, made orthogonal by Löwdin's method, and our own script averages over energy, so counts and shares are approximate.", "A shell's centre is the mean energy of the middle 80% of its filled states, over all its element's atoms, and its marks are the means around their 10% and 90% points. Its count includes its share of the bonds, so a formally empty shell has one too.", "What a shell has below the lowest energy that is counted, as in the 2s bands of N, O and F, is left out, so its count can be short.", "Energies are from the valence-band top, and states are counted down to −12 eV. A shell may have gaps between its marks, so its centre is a mean and needn't be a level. Weight in a distant band can pull a mark far out, and the centre too.", "The shares of the highest filled and the lowest empty state are means over any states that are degenerate with them. Those within 0.3 eV can differ, since a flatter band nearby can outweigh that state.", "The rest of the states lies in shells that aren't named, such as most elements' outer s, or in no orbital, as between the atoms. Most metals' empty p shells aren't projected on, so their neighbours' counts and shares take in part of that weight.", "The remaining notes are on the crystal's structure and ground state.", "Without a U, the gap in r²SCAN+rVV10 of a compound with moments on an open d shell can be several times too narrow.", "r²SCAN+rVV10 can choose the wrong magnetic order, or give one to a crystal that really has none."], "structure": {"cell": {"a": 4.903, "b": 5.091, "c": 7.015, "alpha": 92.54, "beta": 91.32, "gamma": 118}, "sites": [["Ag", "1a", 0, 0, 0], ["S", "2i", 0.3393, 0.679, 0.7581], ["O", "2i", 0.0537, 0.6808, 0.8115], ["O", "2i", 0.3502, 0.4093, 0.793], ["O", "2i", 0.3842, 0.0429, 0.1823], ["F", "2i", 0.3268, 0.6895, 0.5365]], "relaxed_in": "r²SCAN+rVV10", "starting_structure": "a calculated one from the Alexandria database"}, "values": {"filled_shells": {"Ag 4d": {"electrons_per_atom": 9.4, "centre_eV": -2.37, "lower_mark_eV": -4.8, "upper_mark_eV": -0.7}, "S 3p": {"electrons_per_atom": 1.3, "centre_eV": -6.65, "lower_mark_eV": -8.8, "upper_mark_eV": -3.1}, "O 2p": {"electrons_per_atom": 4.8, "centre_eV": -3.38, "lower_mark_eV": -7.2, "upper_mark_eV": -1.0}, "F 2p": {"electrons_per_atom": 5.4, "centre_eV": -5.31, "lower_mark_eV": -9.2, "upper_mark_eV": -2.8}}, "shares_within_0.3_eV_of_the_valence_band_top_percent": {"O 2p": 59, "Ag 4d": 35, "F 2p": 1, "S 3p": 1, "the rest": 3}, "shares_within_0.3_eV_of_the_conduction_band_bottom_percent": {"Ag 4d": 51, "O 2p": 41, "F 2p": 2, "S 3p": 1, "the rest": 5}, "shares_of_the_highest_filled_state_percent": {"O 2p": 62, "Ag 4d": 34, "F 2p": 1, "the rest": 3}, "shares_of_the_lowest_empty_state_percent": {"Ag 4d": 54, "O 2p": 38, "S 3p": 2, "F 2p": 2, "the rest": 5}}, "ground_state": {"method": "r²SCAN+rVV10", "program": "our DFT code", "energy_above_hull_meV_per_atom": 0, "magnetic_order": "antiferromagnetic"}, "notes_on_the_results": {"notes": ["The remaining notes are on the crystal's structure and ground state.", "The crystal's relaxation began in space group P-3 with 11 atoms in the primitive cell, and didn't keep that symmetry."]}, "run_times": {"this_property": ["Our DFT code, r²SCAN+rVV10 single point with density of states (22 atoms, 120 k-points, 616-point k-mesh for the density of states, spin-polarised): 2.4 min on 16 vCPUs (AMD EPYC)."]}}